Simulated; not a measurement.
{"material": "A free film of antipolar orthorhombic (Pbca) ZrO2 with (100) faces, 6 layers of cations thick, at -3% biaxial strain, bare", "series": ["A free film of antipolar orthorhombic (Pbca) ZrO2 with (100) faces, 6 layers of cations thick, bare. What changes is the strain.", "A free film of ZrO2 with faces that come from the fluorite cube's {100}, 6 layers of cations thick, at -3% biaxial strain, bare. What changes is the phase and its face.", "A free film of a compound in the phase antipolar orthorhombic (Pbca) with (100) faces, 6 layers of cations thick, at -3% biaxial strain, bare. What changes is the compound."], "method": "Plane-wave PAW DFT in VASP 6.6.1, with static nuclei and a 600 eV cutoff, on a neutral periodic film of Zr12O24 with 14 Å of vacuum and a dipole correction. It was cut from the crystal's r²SCAN+rVV10 structure (indexed on a cell of 10.068, 5.263 and 5.085 Å at 90.0°, 90.0° and 90.0°), with a face of 4.933 × 5.105 Å at 90.0°. Energies are on a 2×2 k-mesh that is shifted off Γ. Levels are on a 2×2 one with Γ, which can miss a band's edge, and so are HSE06's energies, as differences from r²SCAN+rVV10's. One-shot HSE06 is HSE06's energy and levels on r²SCAN+rVV10's orbitals, without self-consistency. There is no vibrational energy, substrate or electrode. The learned potential PET-MAD, with an electrostatic term of ours, relaxed 192 arrangements of a face on 1 cut between the layers of cations, with the inside held, and then 33 whole films. It also relaxed 43 starts made from the forms that like films take at another thickness or strain, in a smaller cell or in a like compound. This film comes from such a start. With steps from PET-MAD, r²SCAN+rVV10 relaxed 8 structures, and this is the lowest that keeps the phase. The others ended +0.31, +0.35, +0.41, +0.48, +0.59, -1.29 and -1.30 eV from it. No larger cell was searched, and no other phase unless this film or a like one fell into it. Every atom was free, with no symmetry. The other functionals' values are single points on that structure and on its crystal's. By our own marks, a film keeps its phase if at most a twentieth of its middle layers' bonds break, as few are new, and as vectors they lie within 0.35 Å of the crystal's on average. A bond that moves by over 1.2 Å counts as broken.", "known_errors": ["r²SCAN+rVV10's bare surface energies, as means over Wulff shapes, against 17 measured on oxides, nearly all by calorimetry on powders: 28% off on average (our mark is 25%), and 7 are too large in size; the changes between them are 79% off (mark 50%), and 37 of 49 go the right way. This missed our marks. The measurements disagree too: monoclinic ZrO2 has 3.45 J/m² by its heat of solution (Radha et al., 2009), and 1.93 by that of adsorbing water (Drazin and Castro, 2015).", "r²SCAN+rVV10's shifts of the outer atoms, against 18 from diffraction on TiO2, Al2O3, MgO and ZnO: 64% off on average (our mark is 40%), and 12 are too large in size; 16 of 18 have the right sign. This missed our marks.", "The crystals' ionisation energies in HSE06, one-shot or self-consistent, against 9 from photoemission on oxides and GaN: 7% off on average (our mark is 10%), and 3 are too large in size; the changes between them are 71% off (mark 50%), and 24 of 27 go the right way. This missed our marks.", "A search with twice the effort, from another seed, found a lower form, by over 0.02 J/m², in 0 of 40 bare films that keep their phase. The largest gain was 0.00 J/m², or 0% of their mean surface energy.", "The records give the forms so found, but a film with no such start may have missed as much.", "In PBEsol, Quantum ESPRESSO's energies for each area differ from VASP's by 1.1% on average, in 82 of our bare films.", "On average over the 319 of our bare ZrO2 films that had both, one-shot HSE06 differs from self-consistent HSE06 by 0.2% in the energy for each area, +0.05 eV (+0.6%) in the ionisation energy and +0.12 eV (+2.4%) in the gap."], "doubts": ["Some of these results are doubtful; see the notes after them."], "thickness_at_the_crystal's_density_nm": 1.55, "r²SCAN+rVV10_phase": "Of the 44 bonds that its middle has as cut, it has broken 2, and it has made 0 new. As vectors they lie 0.31 Å from the crystal's. The coordination there is 6.3. So it passes our marks. It is only metastable, as another film that was found lies 1.30 eV a cell (108 meV per cation) lower in r²SCAN+rVV10, at the same lattice. Of the 40 bonds that that one's middle has as cut, it has broken 4, and it has made 8 new. As vectors they lie 0.79 Å from the crystal's. The coordination there is 6.2. So it has left its phase, as it was cut. Of the compound's crystals that we calculated, each turned and strained to fit, the nearest to its middle is tetragonal (P4₂/nmc), with the atoms a root-mean-square 0.03 Å off, and the next is cubic P-43m (the rhombohedral R3m phase before any strain), at 0.19 Å.", "energies": {"about": "The film's energy over that of its crystal under the same strain, for the area of its two faces, so it's their mean.", "excess_energy_J_per_m2": {"r²SCAN+rVV10": 2.034, "r²SCAN": 1.738, "PBEsol": 1.71, "LDA": 2.059, "one-shot HSE06": 1.628, "HSE06": 1.626, "spread_as_percent_of_the_main_value": 21}, "the_compound's_usual_phase": "monoclinic (P2₁/c)", "the_film's_energy_over_that_phase's_crystal_meV_per_cation": {"r²SCAN+rVV10": 633.4, "r²SCAN": 586.4, "PBEsol": 552.6, "LDA": 593.9, "one-shot HSE06": 554.9, "HSE06": 555.1}, "its_own_crystal's_part_of_that_meV_per_cation": {"r²SCAN+rVV10": 100.7, "r²SCAN": 131.3, "PBEsol": 104.7, "LDA": 54.6, "one-shot HSE06": 128.6, "HSE06": 129.1}}, "r²SCAN+rVV10_stress": {"about": "The film's stress beyond its crystal's, as the mean of its two faces. It's positive where a face would shrink, and x is along the cell's first axis.", "excess_stress_N_per_m": {"xx": 2.59, "yy": 6.97, "xy": 0.03}, "the_crystal's_own_GPa": {"xx": -11.61, "yy": -13.29, "xy": 0.02}}, "levels_eV": {"the_top's_vacuum_over_the_bottom's": {"r²SCAN+rVV10": 0.0, "r²SCAN": 0.0, "PBEsol": 0.0, "LDA": 0.0, "HSE06": 0.0}, "about_the_edges": "Against the vacuum beside each face. The film's own edges are its last filled and first empty levels, wherever in the film they lie. The crystal's edges are those of the bulk, placed by the mean potential at the middle layers' cations, so they leave out surface states and confinement.", "the_film's_own_edges": {"r²SCAN+rVV10": {"top": {"ionisation_energy": 7.7, "electron_affinity": 3.68}, "bottom": {"ionisation_energy": 7.7, "electron_affinity": 3.68}, "gap": 4.02}, "one-shot HSE06": {"top": {"ionisation_energy": 8.46, "electron_affinity": 3.23}, "bottom": {"ionisation_energy": 8.46, "electron_affinity": 3.24}, "gap": 5.23}, "HSE06": {"top": {"ionisation_energy": 8.43, "electron_affinity": 3.31}, "bottom": {"ionisation_energy": 8.44, "electron_affinity": 3.31}, "gap": 5.12}}, "the_crystal's_edges": {"r²SCAN+rVV10": {"top": {"ionisation_energy": 7.76, "electron_affinity": 3.36}, "bottom": {"ionisation_energy": 7.77, "electron_affinity": 3.36}, "gap": 4.41}, "one-shot HSE06": {"top": {"ionisation_energy": 8.54, "electron_affinity": 2.91}, "bottom": {"ionisation_energy": 8.54, "electron_affinity": 2.91}, "gap": 5.63}, "HSE06": {"top": {"ionisation_energy": 8.53, "electron_affinity": 2.99}, "bottom": {"ionisation_energy": 8.54, "electron_affinity": 2.99}, "gap": 5.55}}}, "r²SCAN+rVV10_structure": {"about": "Coordinations are Hoppe's effective ones, with their weighted bond lengths. An anion's charge is Bader's, with its hydrogens'. A face's anions are those down to 1.2 Å under its outer layer of cations.", "space_group_within_0.05_A": "P2_1", "its_cut_leaves_two_like_faces": true, "the_crystal": {"coordination": 6.9, "bond_A": 2.131, "bader_charge_e": 2.68, "anions": ["8 O on 3 cations at 2.11 Å, -1.34 e", "8 O on 4 cations at 2.16 Å, -1.34 e"]}, "layers_of_cations_from_the_top": {"coordination": [4.9, 6.4, 6.3, 6.3, 6.4, 4.9], "bond_A": [2.055, 2.123, 2.113, 2.113, 2.123, 2.055], "bader_charge_e": [2.6, 2.67, 2.67, 2.67, 2.67, 2.6]}, "spacings_between_them_A": [2.678, 2.586, 2.738, 2.587, 2.678], "their_changes_from_the_crystal's_percent": [-2.8, 7.6, -0.6, 7.6, -2.8], "each_face's_anions_and_any_foreign_ones_inside": {"top": ["2 O on 2 cations at 2.02 Å, -1.27 e", "1 O on 3 cations at 2.09 Å, -1.32 e", "1 O on 4 cations at 2.22 Å, -1.35 e"], "bottom": ["2 O on 2 cations at 2.02 Å, -1.27 e", "1 O on 3 cations at 2.09 Å, -1.32 e", "1 O on 4 cations at 2.22 Å, -1.35 e"]}, "cell_A": [[4.933, 0.0, 0.0], [0.0, 5.105, 0.0], [0.0, 0.0, 29.3]], "fractional_positions": {"O": "0.4707 0.6972 0.7617; 0.9720 0.2184 0.7562; 0.9429 0.7531 0.6967; 0.4526 0.2052 0.6910; 0.4508 0.7091 0.6731; 0.9341 0.2641 0.6636; 0.0028 0.7559 0.6004; 0.5156 0.2018 0.5957; 0.4923 0.6949 0.5885; 0.0361 0.2618 0.5745; 0.6452 0.8824 0.5158; 0.1124 0.6397 0.5108; 0.6122 0.3601 0.4892; 0.1452 0.1175 0.4842; 0.5361 0.7379 0.4256; 0.9921 0.3051 0.4115; 0.0154 0.7983 0.4043; 0.5025 0.2439 0.3996; 0.4335 0.7354 0.3365; 0.9501 0.2908 0.3269; 0.9521 0.7949 0.3090; 0.4422 0.2464 0.3032; 0.4715 0.7815 0.2437; 0.9702 0.3029 0.2383", "Zr": "0.2327 0.9481 0.7289; 0.7176 0.4591 0.7239; 0.7175 0.9480 0.6391; 0.2450 0.4459 0.6309; 0.7651 0.5159 0.5469; 0.2671 0.9677 0.5466; 0.7668 0.0323 0.4534; 0.2649 0.4840 0.4532; 0.7448 0.5542 0.3691; 0.2171 0.0521 0.3609; 0.2172 0.5408 0.2762; 0.7323 0.0518 0.2710"}}, "notes_on_the_results": {"doubts": ["Any faces with which it leaves its phase are passed over, so its faces needn't be those that it has at other thicknesses.", "It may be partway to the polar orthorhombic (Pca2₁) phase, whose crystal, turned and evenly strained, fits its middle better than its own does: the atoms are a root-mean-square 0.22 Å off, against 0.25.", "It lies on another cut of the crystal than the one that breaks the fewest bonds, on which it ended higher or left its phase. Like films may lie on either cut, and a difference between them can be mainly due to that.", "Though it passes our marks, it may lie between the polar and antipolar phases, so its energy and stress aren't counted as its faces' own.", "No barrier towards the lower film was calculated, so this one may only rest on a shoulder on the way there."]}, "run_times": ["a crystal's r²SCAN+rVV10 relaxation in VASP, with steps from PET-MAD, 11 runs (12 to 24 atoms): 274 to 1,537 s each on 16 vCPUs (AMD EPYC, Intel Xeon).", "a search of the faces with the learned potential PET-MAD, 2 runs (36 atoms): 103 to 151 s each on 16 vCPUs (AMD EPYC).", "a film's r²SCAN+rVV10 relaxation in VASP, with steps from PET-MAD, 8 runs (36 atoms): 330 to 1,826 s each on 16 vCPUs (AMD EPYC).", "relaxations with the learned potential PET-MAD, 6 runs (36 atoms): 37 to 69 s each on 8 vCPUs (AMD EPYC, Intel Xeon).", "a film's single points in VASP, in r²SCAN+rVV10, r²SCAN, PBEsol and the LDA, with Bader's charges by critic2 (36 atoms): 884 s on 16 vCPUs (Intel Xeon).", "a film's one-shot HSE06 single point in VASP, after one in r²SCAN+rVV10 (36 atoms): 286 s on 16 vCPUs (Intel Xeon).", "a film's HSE06 single point in VASP, after one in r²SCAN+rVV10 (36 atoms): 2,975 s on 32 vCPUs (AMD EPYC).", "a crystal's single points in VASP, in r²SCAN+rVV10, r²SCAN, PBEsol and the LDA, with Bader's charges by critic2, 2 runs (24 atoms): 333 to 377 s each on 8 vCPUs (AMD EPYC).", "a crystal's one-shot HSE06 single point in VASP, after one in r²SCAN+rVV10, 3 runs (24 atoms): 194 to 330 s each on 16 vCPUs (AMD EPYC, Intel Xeon).", "a crystal's HSE06 single point in VASP, after one in r²SCAN+rVV10, 4 runs (12 to 24 atoms): 1,148 to 4,087 s each on 32 vCPUs (AMD EPYC).", "a crystal's single points in VASP, in r²SCAN+rVV10, r²SCAN, PBEsol and the LDA, with Bader's charges by critic2, 2 runs (12 to 24 atoms): 179 to 523 s each on 16 vCPUs (AMD EPYC).", "a crystal's one-shot HSE06 single point in VASP, after one in r²SCAN+rVV10 (12 atoms): 197 s on 8 vCPUs (AMD EPYC).", "a crystal's r²SCAN+rVV10 relaxation in VASP, with steps from PET-MAD, 2 runs (12 atoms): 330 to 446 s each on 8 vCPUs (Intel Xeon)."]}